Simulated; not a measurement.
{"material": "amorphous Y₀.₇Ta₀.₃O₁.₈ on GaN", "family": "amorphous insulators on GaN and silicon carbide", "design": {"channel": "GaN", "host": "Y", "guest": "Ta", "share": 0.3, "nitrogen": 0}, "what": "one periodic stack of amorphous Y₀.₇Ta₀.₃O₁.₈ and GaN(0001), with two interfaces", "formula": "Ga120Ta11Y25H18N120O74", "method": "Quenched from the melt with the learned potential PET-MAD, and partly relaxed in r²SCAN with the channel's inner planes held. The barriers use this stack's line-up, HSE06 edges for the channel, and dielectric-dependent PBE0 edges for the vibrating glass. The channel is two mirrored halves, whose backs are capped with hydrogen and face each other across a gap.", "check_against_measurements": {"summary": "Barriers for holes were compared with 18 photoemission values from three groups, mostly of simple oxides on GaN. A change of insulator within one group's values was 0.63 eV off, against 1.03 eV for predicting no change, but among the metal oxides alone it was hardly better than predicting no change. Barriers for electrons failed the same check (1.6 eV off, no better than no change), and oxynitrides, the interface's own dipole and the other properties are unchecked.", "properties": {"barrier for holes": {"bar": "missed, with an error in a change of 0.63 eV, where 0.5 was allowed and predicting no change gives 1.03", "least_change_taken_as_resolved": "0.65 eV"}}, "failed": {"barrier for electrons": "an error in a change of 1.63 eV, against a bar of 0.50 and 1.60 for predicting no change"}}, "known_limit": "Against 12 measured cases on GaN and SiC, ten of this method's conduction edges were within about 0.8 eV, as often high as low. MgO's was about 3 eV too low, and that of an oxide of Al and Ti 1.5 eV too high. So a change in the barrier for electrons between insulators was no better than predicting none.", "caveats": ["By our own rule, a cell is partly crystallised if its cations' strongest Bragg peak is over half a perfect crystal's. Glassy ones have 0.15 to 0.4 of it, and some lie between.", "The hybrid's gaps of these glasses can miss those of real films by about 2 eV either way. Silica's is 9.9 eV against a measured 8.9 (Afanas'ev and Stesmans, 2000), and MgO's barriers on GaN are 2.3 eV for holes and 0.1 for electrons, against a measured 1.2 and 2.8 (Supardan and colleagues, 2019)."], "quench_ps": 13.8, "partly_crystallised": false, "strongest_bragg_peak_of_the_cations": 0.28, "barriers_ev": {"electrons": 1.632, "holes": 1.089}, "r2scan_gap_at_one_k_point_ev": 2.407, "largest_force_left_ev_angstrom": 0.104, "structure_from_learned_potential": {"lattice_angstrom": [[9.567, 5.524, 0.0], [-9.567, 5.524, 0.0], [0.0, 0.0, 45.258]], "sites_fractional": [["Ga", 0.0071, 0.5111, 0.6187], ["Ga", 0.1706, 0.8373, 0.6191], ["Ga", 0.003, 0.0037, 0.6202], ["Ga", 0.1685, 0.3373, 0.6199], ["Ga", 0.3425, 0.674, 0.6196], ["Ga", 0.3375, 0.1686, 0.6189], ["Ga", 0.5022, 0.4973, 0.6246], ["Ga", 0.6707, 0.8338, 0.6202], ["Ga", 0.5041, 0.0025, 0.6186], ["Ga", 0.6738, 0.3349, 0.6232], ["Ga", 0.8349, 0.6695, 0.6122], ["Ga", 0.8333, 0.1638, 0.6192], ["N", 0.1745, 0.6726, 0.6051], ["N", 0.3357, 0.0005, 0.605], ["N", 0.1685, 0.169, 0.6056], ["N", 0.3393, 0.5034, 0.6072], ["N", 0.5092, 0.8384, 0.6048], ["N", 0.5076, 0.3369, 0.6068], ["N", 0.6652, 0.6648, 0.6062], ["N", 0.8361, 0.9997, 0.6052], ["N", 0.671, 0.1697, 0.6056], ["N", 0.8364, 0.5029, 0.6057], ["N", 0.0023, 0.8373, 0.6051], ["N", 0.999, 0.3376, 0.6065], ["Ga", 0.1683, 0.6675, 0.5623], ["Ga", 0.334, 0.0004, 0.5622], ["Ga", 0.167, 0.1671, 0.5627], ["Ga", 0.3348, 0.5004, 0.5636], ["Ga", 0.5013, 0.8342, 0.5623], ["Ga", 0.5017, 0.3347, 0.5637], ["Ga", 0.6637, 0.6658, 0.5623], ["Ga", 0.8334, 0.9998, 0.5625], ["Ga", 0.6673, 0.1673, 0.5628], ["Ga", 0.8328, 0.4978, 0.5619], ["Ga", 0.0019, 0.8357, 0.5616], ["Ga", 0.9999, 0.3334, 0.5629], ["N", 0.0, 0.5, 0.5484], ["N", 0.1667, 0.8333, 0.5484], ["N", 0.0, 0.0, 0.5484], ["N", 0.1667, 0.3333, 0.5484], ["N", 0.3333, 0.6667, 0.5484], ["N", 0.3333, 0.1667, 0.5484], ["N", 0.5, 0.5, 0.5484], ["N", 0.6667, 0.8333, 0.5484], ["N", 0.5, 0.0, 0.5484], ["N", 0.6667, 0.3333, 0.5484], ["N", 0.8333, 0.6667, 0.5484], ["N", 0.8333, 0.1667, 0.5484], ["Ga", 0.0, 0.5, 0.5052], ["Ga", 0.1667, 0.8333, 0.5052], ["Ga", 0.0, 0.0, 0.5052], ["Ga", 0.1667, 0.3333, 0.5052], ["Ga", 0.3333, 0.6667, 0.5052], ["Ga", 0.3333, 0.1667, 0.5052], ["Ga", 0.5, 0.5, 0.5052], ["Ga", 0.6667, 0.8333, 0.5052], ["Ga", 0.5, 0.0, 0.5052], ["Ga", 0.6667, 0.3333, 0.5052], ["Ga", 0.8333, 0.6667, 0.5052], ["Ga", 0.8333, 0.1667, 0.5052], ["N", 0.1667, 0.6667, 0.491], ["N", 0.3333, 1.0, 0.491], ["N", 0.1667, 0.1667, 0.491], ["N", 0.3333, 0.5, 0.491], ["N", 0.5, 0.8333, 0.491], ["N", 0.5, 0.3333, 0.491], ["N", 0.6667, 0.6667, 0.491], ["N", 0.8333, 1.0, 0.491], ["N", 0.6667, 0.1667, 0.491], ["N", 0.8333, 0.5, 0.491], ["N", 0.0, 0.8333, 0.491], ["N", 1.0, 0.3333, 0.491], ["Ga", 0.1667, 0.6667, 0.4478], ["Ga", 0.3333, 1.0, 0.4478], ["Ga", 0.1667, 0.1667, 0.4478], ["Ga", 0.3333, 0.5, 0.4478], ["Ga", 0.5, 0.8333, 0.4478], ["Ga", 0.5, 0.3333, 0.4478], ["Ga", 0.6667, 0.6667, 0.4478], ["Ga", 0.8333, 1.0, 0.4478], ["Ga", 0.6667, 0.1667, 0.4478], ["Ga", 0.8333, 0.5, 0.4478], ["Ga", 0.0, 0.8333, 0.4478], ["Ga", 1.0, 0.3333, 0.4478], ["N", 0.0, 0.5, 0.4336], ["N", 0.1667, 0.8333, 0.4336], ["N", 0.0, 0.0, 0.4336], ["N", 0.1667, 0.3333, 0.4336], ["N", 0.3333, 0.6667, 0.4336], ["N", 0.3333, 0.1667, 0.4336], ["N", 0.5, 0.5, 0.4336], ["N", 0.6667, 0.8333, 0.4336], ["N", 0.5, 0.0, 0.4336], ["N", 0.6667, 0.3333, 0.4336], ["N", 0.8333, 0.6667, 0.4336], ["N", 0.8333, 0.1667, 0.4336], ["Ga", 0.0, 0.5, 0.3904], ["Ga", 0.1667, 0.8333, 0.3904], ["Ga", 0.0, 0.0, 0.3904], ["Ga", 0.1667, 0.3333, 0.3904], ["Ga", 0.3333, 0.6667, 0.3904], ["Ga", 0.3333, 0.1667, 0.3904], ["Ga", 0.5, 0.5, 0.3904], ["Ga", 0.6667, 0.8333, 0.3904], ["Ga", 0.5, 0.0, 0.3904], ["Ga", 0.6667, 0.3333, 0.3904], ["Ga", 0.8333, 0.6667, 0.3904], ["Ga", 0.8333, 0.1667, 0.3904], ["N", 0.1667, 0.6667, 0.3763], ["N", 0.3333, 1.0, 0.3763], ["N", 0.1667, 0.1667, 0.3763], ["N", 0.3333, 0.5, 0.3763], ["N", 0.5, 0.8333, 0.3763], ["N", 0.5, 0.3333, 0.3763], ["N", 0.6667, 0.6667, 0.3763], ["N", 0.8333, 1.0, 0.3763], ["N", 0.6667, 0.1667, 0.3763], ["N", 0.8333, 0.5, 0.3763], ["N", 0.0, 0.8333, 0.3763], ["N", 1.0, 0.3333, 0.3763], ["H", 0.3333, 1.0, 0.3537], ["H", 0.1667, 0.1667, 0.3537], ["H", 0.3333, 0.5, 0.3537], ["H", 0.5, 0.8333, 0.3537], ["H", 0.6667, 0.6667, 0.3537], ["H", 0.6667, 0.1667, 0.3537], ["H", 0.8333, 0.5, 0.3537], ["H", 0.0, 0.8333, 0.3537], ["H", 1.0, 0.3333, 0.3537], ["Ga", 0.0003, 0.5025, 0.9997], ["Ga", 0.1734, 0.8335, 0.9966], ["Ga", 0.9999, 0.0023, 0.0007], ["Ga", 0.1611, 0.3322, 1.0], ["Ga", 0.3303, 0.6606, 0.9966], ["Ga", 0.3311, 0.1683, 0.0013], ["Ga", 0.5014, 0.5026, 0.0084], ["Ga", 0.6617, 0.8396, 0.9978], ["Ga", 0.5019, 0.0149, 0.999], ["Ga", 0.6719, 0.3411, 0.0036], ["Ga", 0.8345, 0.6715, 0.998], ["Ga", 0.8344, 0.1702, 0.0005], ["N", 0.1708, 0.6682, 0.0132], ["N", 0.3331, 0.0032, 0.0144], ["N", 0.166, 0.1695, 0.0148], ["N", 0.3311, 0.4982, 0.0141], ["N", 0.4939, 0.8379, 0.0119], ["N", 0.4991, 0.3345, 0.0158], ["N", 0.6667, 0.6735, 0.0136], ["N", 0.8306, 0.9993, 0.0139], ["N", 0.6697, 0.1719, 0.0148], ["N", 0.8354, 0.509, 0.0153], ["N", 0.0043, 0.8353, 0.0124], ["N", 0.9994, 0.3357, 0.015], ["Ga", 0.1676, 0.6676, 0.0563], ["Ga", 0.3329, 0.9991, 0.0571], ["Ga", 0.1665, 0.167, 0.0576], ["Ga", 0.3307, 0.5001, 0.058], ["Ga", 0.4985, 0.8338, 0.0559], ["Ga", 0.4994, 0.3316, 0.059], ["Ga", 0.6697, 0.6702, 0.0577], ["Ga", 0.8329, 0.9997, 0.057], ["Ga", 0.667, 0.1661, 0.0577], ["Ga", 0.8349, 0.5022, 0.0576], ["Ga", 0.0016, 0.8335, 0.0562], ["Ga", 0.9996, 0.3339, 0.0575], ["N", 0.0, 0.5, 0.0715], ["N", 0.1667, 0.8333, 0.0715], ["N", 0.0, 0.0, 0.0715], ["N", 0.1667, 0.3333, 0.0715], ["N", 0.3333, 0.6667, 0.0715], ["N", 0.3333, 0.1667, 0.0715], ["N", 0.5, 0.5, 0.0715], ["N", 0.6667, 0.8333, 0.0715], ["N", 0.5, 0.0, 0.0715], ["N", 0.6667, 0.3333, 0.0715], ["N", 0.8333, 0.6667, 0.0715], ["N", 0.8333, 0.1667, 0.0715], ["Ga", 0.0, 0.5, 0.1148], ["Ga", 0.1667, 0.8333, 0.1148], ["Ga", 0.0, 0.0, 0.1148], ["Ga", 0.1667, 0.3333, 0.1148], ["Ga", 0.3333, 0.6667, 0.1148], ["Ga", 0.3333, 0.1667, 0.1148], ["Ga", 0.5, 0.5, 0.1148], ["Ga", 0.6667, 0.8333, 0.1148], ["Ga", 0.5, 0.0, 0.1148], ["Ga", 0.6667, 0.3333, 0.1148], ["Ga", 0.8333, 0.6667, 0.1148], ["Ga", 0.8333, 0.1667, 0.1148], ["N", 0.1667, 0.6667, 0.1289], ["N", 0.3333, 1.0, 0.1289], ["N", 0.1667, 0.1667, 0.1289], ["N", 0.3333, 0.5, 0.1289], ["N", 0.5, 0.8333, 0.1289], ["N", 0.5, 0.3333, 0.1289], ["N", 0.6667, 0.6667, 0.1289], ["N", 0.8333, 1.0, 0.1289], ["N", 0.6667, 0.1667, 0.1289], ["N", 0.8333, 0.5, 0.1289], ["N", 0.0, 0.8333, 0.1289], ["N", 1.0, 0.3333, 0.1289], ["Ga", 0.1667, 0.6667, 0.1722], ["Ga", 0.3333, 1.0, 0.1722], ["Ga", 0.1667, 0.1667, 0.1722], ["Ga", 0.3333, 0.5, 0.1722], ["Ga", 0.5, 0.8333, 0.1722], ["Ga", 0.5, 0.3333, 0.1722], ["Ga", 0.6667, 0.6667, 0.1722], ["Ga", 0.8333, 1.0, 0.1722], ["Ga", 0.6667, 0.1667, 0.1722], ["Ga", 0.8333, 0.5, 0.1722], ["Ga", 0.0, 0.8333, 0.1722], ["Ga", 1.0, 0.3333, 0.1722], ["N", 0.0, 0.5, 0.1863], ["N", 0.1667, 0.8333, 0.1863], ["N", 0.0, 0.0, 0.1863], ["N", 0.1667, 0.3333, 0.1863], ["N", 0.3333, 0.6667, 0.1863], ["N", 0.3333, 0.1667, 0.1863], ["N", 0.5, 0.5, 0.1863], ["N", 0.6667, 0.8333, 0.1863], ["N", 0.5, 0.0, 0.1863], ["N", 0.6667, 0.3333, 0.1863], ["N", 0.8333, 0.6667, 0.1863], ["N", 0.8333, 0.1667, 0.1863], ["Ga", 0.0, 0.5, 0.2295], ["Ga", 0.1667, 0.8333, 0.2295], ["Ga", 0.0, 0.0, 0.2295], ["Ga", 0.1667, 0.3333, 0.2295], ["Ga", 0.3333, 0.6667, 0.2295], ["Ga", 0.3333, 0.1667, 0.2295], ["Ga", 0.5, 0.5, 0.2295], ["Ga", 0.6667, 0.8333, 0.2295], ["Ga", 0.5, 0.0, 0.2295], ["Ga", 0.6667, 0.3333, 0.2295], ["Ga", 0.8333, 0.6667, 0.2295], ["Ga", 0.8333, 0.1667, 0.2295], ["N", 0.1667, 0.6667, 0.2437], ["N", 0.3333, 1.0, 0.2437], ["N", 0.1667, 0.1667, 0.2437], ["N", 0.3333, 0.5, 0.2437], ["N", 0.5, 0.8333, 0.2437], ["N", 0.5, 0.3333, 0.2437], ["N", 0.6667, 0.6667, 0.2437], ["N", 0.8333, 1.0, 0.2437], ["N", 0.6667, 0.1667, 0.2437], ["N", 0.8333, 0.5, 0.2437], ["N", 0.0, 0.8333, 0.2437], ["N", 1.0, 0.3333, 0.2437], ["H", 0.3333, 1.0, 0.2662], ["H", 0.1667, 0.1667, 0.2662], ["H", 0.3333, 0.5, 0.2662], ["H", 0.5, 0.8333, 0.2662], ["H", 0.6667, 0.6667, 0.2662], ["H", 0.6667, 0.1667, 0.2662], ["H", 0.8333, 0.5, 0.2662], ["H", 0.0, 0.8333, 0.2662], ["H", 1.0, 0.3333, 0.2662], ["O", 0.6021, 0.3794, 0.8005], ["O", 0.9881, 0.5382, 0.8968], ["Ta", 0.0485, 0.4336, 0.8736], ["Y", 0.4818, 0.7081, 0.7828], ["O", 0.151, 0.3402, 0.7158], ["Ta", 0.3249, 0.0929, 0.866], ["O", 0.6573, 0.3559, 0.9636], ["Y", 0.6706, 0.1052, 0.7435], ["O", 0.104, 0.8498, 0.7221], ["O", 0.0933, 0.311, 0.8472], ["O", 0.1294, 0.9616, 0.8837], ["Y", 0.2622, 0.5622, 0.7244], ["O", 0.3795, 0.0871, 0.9063], ["O", 0.0187, 0.5421, 0.6595], ["O", 0.2886, 0.683, 0.7621], ["O", 0.0819, 0.5781, 0.845], ["O", 0.978, 0.087, 0.715], ["O", 0.701, 0.3274, 0.6625], ["O", 0.4868, 0.3755, 0.9208], ["Y", 0.7342, 0.6329, 0.8073], ["O", 0.0167, 0.0281, 0.96], ["O", 0.2117, 0.856, 0.9566], ["O", 0.315, 0.5599, 0.8148], ["O", 0.5236, 0.8532, 0.8258], ["O", 0.3446, 0.1757, 0.9606], ["Ta", 0.9292, 0.8069, 0.7389], ["O", 0.5115, 0.1292, 0.8541], ["Y", 0.2999, 0.8841, 0.7487], ["Y", 0.7036, 0.1199, 0.8814], ["Y", 0.8408, 0.5063, 0.9334], ["O", 0.8077, 0.6503, 0.8968], ["O", 0.8386, 0.6463, 0.7614], ["O", 0.8365, 0.3134, 0.8519], ["Ta", 0.1279, 0.9402, 0.8045], ["O", 0.1949, 0.2579, 0.7745], ["O", 0.6709, 0.9798, 0.7043], ["O", 0.1289, 0.8204, 0.6586], ["Y", 0.5986, 0.6157, 0.7036], ["Y", 0.4548, 0.6979, 0.8624], ["O", 0.9588, 0.804, 0.825], ["O", 0.5137, 0.9301, 0.7706], ["O", 0.1599, 0.2109, 0.9108], ["Y", 0.9789, 0.6949, 0.8659], ["O", 0.885, 0.9976, 0.9112], ["Ta", 0.0685, 0.6925, 0.6895], ["Ta", 0.5203, 0.232, 0.936], ["O", 0.381, 0.725, 0.6583], ["O", 0.376, 0.2829, 0.8597], ["Y", 0.7403, 0.7766, 0.9253], ["Y", 0.0194, 0.0998, 0.8701], ["Y", 0.4515, 0.8501, 0.9382], ["Y", 0.3228, 0.45, 0.9256], ["Y", 0.458, 0.0021, 0.8125], ["O", 0.8675, 0.112, 0.7696], ["Y", 0.8539, 0.456, 0.7414], ["Y", 0.5102, 0.1991, 0.6876], ["Ta", 0.0405, 0.2416, 0.7516], ["O", 0.5608, 0.593, 0.8398], ["Y", 0.2694, 0.3431, 0.8225], ["O", 0.1491, 0.3329, 0.6597], ["Ta", 0.7483, 0.3522, 0.819], ["O", 0.5053, 0.0078, 0.6593], ["O", 0.5319, 0.894, 0.8941], ["O", 0.6373, 0.843, 0.9576], ["O", 0.321, 0.0613, 0.7819], ["O", 0.0719, 0.4138, 0.7652], ["O", 0.3353, 0.1618, 0.6587], ["O", 0.3593, 0.2259, 0.7165], ["O", 0.3472, 0.6332, 0.9565], ["O", 0.24, 0.5207, 0.8875], ["O", 0.7052, 0.7962, 0.7892], ["Ta", 0.4666, 0.8629, 0.6883], ["O", 0.7757, 0.5173, 0.8442], ["O", 0.6701, 0.2808, 0.9085], ["O", 0.993, 0.0027, 0.6613], ["O", 0.154, 0.7904, 0.7893], ["O", 0.8423, 0.137, 0.6606], ["O", 0.8154, 0.676, 0.9578], ["O", 0.4859, 0.5229, 0.7492], ["O", 0.8131, 0.0357, 0.8531], ["O", 0.2687, 0.7636, 0.7042], ["O", 0.6788, 0.1667, 0.8024], ["O", 0.5206, 0.5004, 0.6646], ["O", 0.7961, 0.8204, 0.7153], ["Y", 0.9754, 0.3437, 0.6829], ["Y", 0.1332, 0.5791, 0.7983], ["O", 0.0179, 0.9388, 0.7701], ["O", 0.4642, 0.0104, 0.7156], ["O", 0.2602, 0.9351, 0.8378], ["O", 0.1578, 0.0967, 0.8305], ["O", 0.9485, 0.2607, 0.9006], ["Y", 0.1761, 0.0059, 0.9331], ["Ta", 0.8322, 0.9855, 0.6851], ["Ta", 0.9906, 0.1686, 0.9359], ["O", 0.1491, 0.3241, 0.9592], ["O", 0.0513, 0.5369, 0.7144], ["O", 0.8533, 0.1678, 0.9602], ["O", 0.5326, 0.6264, 0.9013], ["O", 0.9851, 0.5048, 0.9609], ["Y", 0.7509, 0.9933, 0.8085], ["O", 0.8839, 0.6383, 0.7052], ["O", 0.6323, 0.2955, 0.7369], ["O", 0.6965, 0.8292, 0.6611], ["Y", 0.5971, 0.4856, 0.8769], ["Y", 0.1883, 0.1881, 0.6868], ["Y", 0.4401, 0.3017, 0.7584], ["O", 0.8871, 0.4593, 0.7922], ["O", 0.5178, 0.0591, 0.9578], ["O", 0.4802, 0.7176, 0.7113], ["O", 0.8709, 0.2712, 0.7255]]}, "structure_after_r2scan": {"lattice_angstrom": [[9.567, 5.524, 0.0], [-9.567, 5.524, 0.0], [0.0, 0.0, 45.258]], "sites_fractional": [["Ga", 0.0055, 0.5062, 0.6194], ["Ga", 0.1689, 0.833, 0.6195], ["Ga", 0.0015, 0.0003, 0.6201], ["Ga", 0.1683, 0.3335, 0.6201], ["Ga", 0.3407, 0.6707, 0.6196], ["Ga", 0.3363, 0.1653, 0.6192], ["Ga", 0.5009, 0.4949, 0.6248], ["Ga", 0.6686, 0.8308, 0.6198], ["Ga", 0.5028, 0.999, 0.6191], ["Ga", 0.6706, 0.3317, 0.6233], ["Ga", 0.8341, 0.6666, 0.613], ["Ga", 0.8322, 0.1605, 0.6199], ["N", 0.1722, 0.6685, 0.6053], ["N", 0.3344, 0.9968, 0.6053], ["N", 0.1676, 0.1657, 0.6056], ["N", 0.3379, 0.5005, 0.6071], ["N", 0.5071, 0.8355, 0.6047], ["N", 0.5053, 0.3342, 0.6068], ["N", 0.6646, 0.6623, 0.6062], ["N", 0.8349, 0.9972, 0.6052], ["N", 0.6699, 0.1666, 0.6059], ["N", 0.8355, 0.4999, 0.6061], ["N", 0.0018, 0.8343, 0.6052], ["N", 0.9983, 0.3336, 0.6067], ["Ga", 0.168, 0.6671, 0.5625], ["Ga", 0.3338, 0.9999, 0.5625], ["Ga", 0.167, 0.1669, 0.5628], ["Ga", 0.3346, 0.5, 0.5637], ["Ga", 0.501, 0.8341, 0.5623], ["Ga", 0.5014, 0.3343, 0.5638], ["Ga", 0.6639, 0.6656, 0.5625], ["Ga", 0.8334, 0.9998, 0.5625], ["Ga", 0.6672, 0.167, 0.5631], ["Ga", 0.8328, 0.4976, 0.5623], ["Ga", 0.0017, 0.8353, 0.5618], ["Ga", 0.9997, 0.3329, 0.5631], ["N", 0.0, 0.5, 0.5484], ["N", 0.1667, 0.8333, 0.5484], ["N", 0.0, 0.0, 0.5484], ["N", 0.1667, 0.3333, 0.5484], ["N", 0.3333, 0.6667, 0.5484], ["N", 0.3333, 0.1667, 0.5484], ["N", 0.5, 0.5, 0.5484], ["N", 0.6667, 0.8333, 0.5484], ["N", 0.5, 0.0, 0.5484], ["N", 0.6667, 0.3333, 0.5484], ["N", 0.8333, 0.6667, 0.5484], ["N", 0.8333, 0.1667, 0.5484], ["Ga", 0.0, 0.5, 0.5052], ["Ga", 0.1667, 0.8333, 0.5052], ["Ga", 0.0, 0.0, 0.5052], ["Ga", 0.1667, 0.3333, 0.5052], ["Ga", 0.3333, 0.6667, 0.5052], ["Ga", 0.3333, 0.1667, 0.5052], ["Ga", 0.5, 0.5, 0.5052], ["Ga", 0.6667, 0.8333, 0.5052], ["Ga", 0.5, 0.0, 0.5052], ["Ga", 0.6667, 0.3333, 0.5052], ["Ga", 0.8333, 0.6667, 0.5052], ["Ga", 0.8333, 0.1667, 0.5052], ["N", 0.1667, 0.6667, 0.491], ["N", 0.3333, 1.0, 0.491], ["N", 0.1667, 0.1667, 0.491], ["N", 0.3333, 0.5, 0.491], ["N", 0.5, 0.8333, 0.491], ["N", 0.5, 0.3333, 0.491], ["N", 0.6667, 0.6667, 0.491], ["N", 0.8333, 1.0, 0.491], ["N", 0.6667, 0.1667, 0.491], ["N", 0.8333, 0.5, 0.491], ["N", 0.0, 0.8333, 0.491], ["N", 1.0, 0.3333, 0.491], ["Ga", 0.1667, 0.6667, 0.4478], ["Ga", 0.3333, 1.0, 0.4478], ["Ga", 0.1667, 0.1667, 0.4478], ["Ga", 0.3333, 0.5, 0.4478], ["Ga", 0.5, 0.8333, 0.4478], ["Ga", 0.5, 0.3333, 0.4478], ["Ga", 0.6667, 0.6667, 0.4478], ["Ga", 0.8333, 1.0, 0.4478], ["Ga", 0.6667, 0.1667, 0.4478], ["Ga", 0.8333, 0.5, 0.4478], ["Ga", 0.0, 0.8333, 0.4478], ["Ga", 1.0, 0.3333, 0.4478], ["N", 0.0, 0.5, 0.4336], ["N", 0.1667, 0.8333, 0.4336], ["N", 0.0, 0.0, 0.4336], ["N", 0.1667, 0.3333, 0.4336], ["N", 0.3333, 0.6667, 0.4336], ["N", 0.3333, 0.1667, 0.4336], ["N", 0.5, 0.5, 0.4336], ["N", 0.6667, 0.8333, 0.4336], ["N", 0.5, 0.0, 0.4336], ["N", 0.6667, 0.3333, 0.4336], ["N", 0.8333, 0.6667, 0.4336], ["N", 0.8333, 0.1667, 0.4336], ["Ga", 0.0, 0.5, 0.3904], ["Ga", 0.1667, 0.8333, 0.3904], ["Ga", 0.0, 0.0, 0.3904], ["Ga", 0.1667, 0.3333, 0.3904], ["Ga", 0.3333, 0.6667, 0.3904], ["Ga", 0.3333, 0.1667, 0.3904], ["Ga", 0.5, 0.5, 0.3904], ["Ga", 0.6667, 0.8333, 0.3904], ["Ga", 0.5, 0.0, 0.3904], ["Ga", 0.6667, 0.3333, 0.3904], ["Ga", 0.8333, 0.6667, 0.3904], ["Ga", 0.8333, 0.1667, 0.3904], ["N", 0.1667, 0.6667, 0.3763], ["N", 0.3333, 1.0, 0.3763], ["N", 0.1667, 0.1667, 0.3763], ["N", 0.3333, 0.5, 0.3763], ["N", 0.5, 0.8333, 0.3763], ["N", 0.5, 0.3333, 0.3763], ["N", 0.6667, 0.6667, 0.3763], ["N", 0.8333, 1.0, 0.3763], ["N", 0.6667, 0.1667, 0.3763], ["N", 0.8333, 0.5, 0.3763], ["N", 0.0, 0.8333, 0.3763], ["N", 1.0, 0.3333, 0.3763], ["H", 0.3333, 1.0, 0.3537], ["H", 0.1667, 0.1667, 0.3537], ["H", 0.3333, 0.5, 0.3537], ["H", 0.5, 0.8333, 0.3537], ["H", 0.6667, 0.6667, 0.3537], ["H", 0.6667, 0.1667, 0.3537], ["H", 0.8333, 0.5, 0.3537], ["H", 0.0, 0.8333, 0.3537], ["H", 1.0, 0.3333, 0.3537], ["Ga", 0.9977, 0.5001, 0.9995], ["Ga", 0.1706, 0.8309, 0.9969], ["Ga", 0.9975, 0.9995, 0.001], ["Ga", 0.1581, 0.3287, 0.9998], ["Ga", 0.3273, 0.6566, 0.9969], ["Ga", 0.3284, 0.1649, 0.0011], ["Ga", 0.4995, 0.5006, 0.0079], ["Ga", 0.6596, 0.8367, 0.9977], ["Ga", 0.499, 0.0109, 0.9989], ["Ga", 0.6686, 0.3377, 0.0032], ["Ga", 0.8317, 0.6687, 0.998], ["Ga", 0.8324, 0.1678, 0.0003], ["N", 0.1682, 0.6653, 0.0132], ["N", 0.3312, 0.0007, 0.0144], ["N", 0.1641, 0.167, 0.0148], ["N", 0.3285, 0.4947, 0.0141], ["N", 0.4917, 0.8349, 0.0119], ["N", 0.4967, 0.3322, 0.0155], ["N", 0.6648, 0.6715, 0.0137], ["N", 0.8285, 0.9972, 0.014], ["N", 0.6672, 0.169, 0.0146], ["N", 0.8322, 0.5056, 0.0151], ["N", 0.0016, 0.8326, 0.0126], ["N", 0.9972, 0.3334, 0.0149], ["Ga", 0.1671, 0.6671, 0.0562], ["Ga", 0.3327, 0.9989, 0.057], ["Ga", 0.1663, 0.1669, 0.0575], ["Ga", 0.3304, 0.4996, 0.0579], ["Ga", 0.4982, 0.8336, 0.0558], ["Ga", 0.4992, 0.3314, 0.0587], ["Ga", 0.6693, 0.6699, 0.0576], ["Ga", 0.8326, 0.9996, 0.057], ["Ga", 0.6667, 0.1659, 0.0575], ["Ga", 0.8345, 0.5018, 0.0574], ["Ga", 0.0011, 0.833, 0.0562], ["Ga", 0.9994, 0.3336, 0.0573], ["N", 0.0, 0.5, 0.0715], ["N", 0.1667, 0.8333, 0.0715], ["N", 0.0, 0.0, 0.0715], ["N", 0.1667, 0.3333, 0.0715], ["N", 0.3333, 0.6667, 0.0715], ["N", 0.3333, 0.1667, 0.0715], ["N", 0.5, 0.5, 0.0715], ["N", 0.6667, 0.8333, 0.0715], ["N", 0.5, 0.0, 0.0715], ["N", 0.6667, 0.3333, 0.0715], ["N", 0.8333, 0.6667, 0.0715], ["N", 0.8333, 0.1667, 0.0715], ["Ga", 0.0, 0.5, 0.1148], ["Ga", 0.1667, 0.8333, 0.1148], ["Ga", 0.0, 0.0, 0.1148], ["Ga", 0.1667, 0.3333, 0.1148], ["Ga", 0.3333, 0.6667, 0.1148], ["Ga", 0.3333, 0.1667, 0.1148], ["Ga", 0.5, 0.5, 0.1148], ["Ga", 0.6667, 0.8333, 0.1148], ["Ga", 0.5, 0.0, 0.1148], ["Ga", 0.6667, 0.3333, 0.1148], ["Ga", 0.8333, 0.6667, 0.1148], ["Ga", 0.8333, 0.1667, 0.1148], ["N", 0.1667, 0.6667, 0.1289], ["N", 0.3333, 1.0, 0.1289], ["N", 0.1667, 0.1667, 0.1289], ["N", 0.3333, 0.5, 0.1289], ["N", 0.5, 0.8333, 0.1289], ["N", 0.5, 0.3333, 0.1289], ["N", 0.6667, 0.6667, 0.1289], ["N", 0.8333, 1.0, 0.1289], ["N", 0.6667, 0.1667, 0.1289], ["N", 0.8333, 0.5, 0.1289], ["N", 0.0, 0.8333, 0.1289], ["N", 1.0, 0.3333, 0.1289], ["Ga", 0.1667, 0.6667, 0.1722], ["Ga", 0.3333, 1.0, 0.1722], ["Ga", 0.1667, 0.1667, 0.1722], ["Ga", 0.3333, 0.5, 0.1722], ["Ga", 0.5, 0.8333, 0.1722], ["Ga", 0.5, 0.3333, 0.1722], ["Ga", 0.6667, 0.6667, 0.1722], ["Ga", 0.8333, 1.0, 0.1722], ["Ga", 0.6667, 0.1667, 0.1722], ["Ga", 0.8333, 0.5, 0.1722], ["Ga", 0.0, 0.8333, 0.1722], ["Ga", 1.0, 0.3333, 0.1722], ["N", 0.0, 0.5, 0.1863], ["N", 0.1667, 0.8333, 0.1863], ["N", 0.0, 0.0, 0.1863], ["N", 0.1667, 0.3333, 0.1863], ["N", 0.3333, 0.6667, 0.1863], ["N", 0.3333, 0.1667, 0.1863], ["N", 0.5, 0.5, 0.1863], ["N", 0.6667, 0.8333, 0.1863], ["N", 0.5, 0.0, 0.1863], ["N", 0.6667, 0.3333, 0.1863], ["N", 0.8333, 0.6667, 0.1863], ["N", 0.8333, 0.1667, 0.1863], ["Ga", 0.0, 0.5, 0.2295], ["Ga", 0.1667, 0.8333, 0.2295], ["Ga", 0.0, 0.0, 0.2295], ["Ga", 0.1667, 0.3333, 0.2295], ["Ga", 0.3333, 0.6667, 0.2295], ["Ga", 0.3333, 0.1667, 0.2295], ["Ga", 0.5, 0.5, 0.2295], ["Ga", 0.6667, 0.8333, 0.2295], ["Ga", 0.5, 0.0, 0.2295], ["Ga", 0.6667, 0.3333, 0.2295], ["Ga", 0.8333, 0.6667, 0.2295], ["Ga", 0.8333, 0.1667, 0.2295], ["N", 0.1667, 0.6667, 0.2437], ["N", 0.3333, 1.0, 0.2437], ["N", 0.1667, 0.1667, 0.2437], ["N", 0.3333, 0.5, 0.2437], ["N", 0.5, 0.8333, 0.2437], ["N", 0.5, 0.3333, 0.2437], ["N", 0.6667, 0.6667, 0.2437], ["N", 0.8333, 1.0, 0.2437], ["N", 0.6667, 0.1667, 0.2437], ["N", 0.8333, 0.5, 0.2437], ["N", 0.0, 0.8333, 0.2437], ["N", 1.0, 0.3333, 0.2437], ["H", 0.3333, 1.0, 0.2662], ["H", 0.1667, 0.1667, 0.2662], ["H", 0.3333, 0.5, 0.2662], ["H", 0.5, 0.8333, 0.2662], ["H", 0.6667, 0.6667, 0.2662], ["H", 0.6667, 0.1667, 0.2662], ["H", 0.8333, 0.5, 0.2662], ["H", 0.0, 0.8333, 0.2662], ["H", 1.0, 0.3333, 0.2662], ["O", 0.5942, 0.3676, 0.8005], ["O", 0.9767, 0.5214, 0.8968], ["Ta", 0.0366, 0.4175, 0.8733], ["Y", 0.4738, 0.6933, 0.7851], ["O", 0.1485, 0.3272, 0.7165], ["Ta", 0.3134, 0.0788, 0.8654], ["O", 0.6498, 0.3446, 0.9632], ["Y", 0.6667, 0.095, 0.7443], ["O", 0.1013, 0.8346, 0.7224], ["O", 0.0833, 0.2943, 0.8474], ["O", 0.1191, 0.946, 0.8838], ["Y", 0.2666, 0.5488, 0.726], ["O", 0.369, 0.0771, 0.9061], ["O", 0.0177, 0.5284, 0.6603], ["O", 0.2849, 0.6698, 0.7632], ["O", 0.0713, 0.5633, 0.845], ["O", 0.9728, 0.0758, 0.7151], ["O", 0.6903, 0.3222, 0.6627], ["O", 0.4795, 0.365, 0.9208], ["Y", 0.7281, 0.6197, 0.8074], ["O", 0.0109, 0.0202, 0.9604], ["O", 0.2031, 0.8479, 0.9569], ["O", 0.3052, 0.546, 0.8165], ["O", 0.515, 0.8384, 0.8264], ["O", 0.3375, 0.1664, 0.9605], ["Ta", 0.9232, 0.7912, 0.7382], ["O", 0.501, 0.115, 0.8541], ["Y", 0.2969, 0.8693, 0.7493], ["Y", 0.6938, 0.1065, 0.8811], ["Y", 0.8328, 0.4951, 0.9335], ["O", 0.7977, 0.6357, 0.897], ["O", 0.8234, 0.6306, 0.7604], ["O", 0.8291, 0.3006, 0.8516], ["Ta", 0.1202, 0.9238, 0.8044], ["O", 0.1904, 0.2384, 0.7751], ["O", 0.67, 0.9712, 0.705], ["O", 0.1264, 0.8074, 0.659], ["Y", 0.5936, 0.5995, 0.7049], ["Y", 0.4438, 0.682, 0.8626], ["O", 0.9511, 0.7914, 0.8252], ["O", 0.511, 0.9164, 0.7713], ["O", 0.1511, 0.199, 0.9108], ["Y", 0.9704, 0.6807, 0.8663], ["O", 0.8805, 0.9833, 0.9117], ["Ta", 0.0703, 0.6805, 0.6902], ["Ta", 0.5115, 0.2197, 0.9356], ["O", 0.3771, 0.7168, 0.6583], ["O", 0.3685, 0.2712, 0.8599], ["Y", 0.7309, 0.7628, 0.9251], ["Y", 0.0093, 0.0841, 0.8702], ["Y", 0.4454, 0.8389, 0.9381], ["Y", 0.3144, 0.4378, 0.9254], ["Y", 0.4504, 0.9878, 0.8128], ["O", 0.864, 0.0991, 0.7703], ["Y", 0.8476, 0.4446, 0.7408], ["Y", 0.5058, 0.1864, 0.6882], ["Ta", 0.0372, 0.2265, 0.7522], ["O", 0.5522, 0.5795, 0.8396], ["Y", 0.2618, 0.3297, 0.8231], ["O", 0.15, 0.3215, 0.66], ["Ta", 0.7406, 0.3397, 0.8185], ["O", 0.5051, 0.9998, 0.6598], ["O", 0.5248, 0.8816, 0.8942], ["O", 0.6328, 0.8339, 0.9576], ["O", 0.3144, 0.0444, 0.7819], ["O", 0.0725, 0.3978, 0.7668], ["O", 0.3324, 0.153, 0.6589], ["O", 0.3545, 0.2127, 0.7168], ["O", 0.343, 0.6247, 0.9569], ["O", 0.2283, 0.5045, 0.8875], ["O", 0.6975, 0.782, 0.7896], ["Ta", 0.467, 0.8529, 0.6885], ["O", 0.7678, 0.5032, 0.8443], ["O", 0.6598, 0.2678, 0.9079], ["O", 0.9885, 0.9934, 0.661], ["O", 0.1438, 0.7737, 0.7889], ["O", 0.8418, 0.1322, 0.6611], ["O", 0.8075, 0.6656, 0.9579], ["O", 0.4664, 0.5069, 0.7492], ["O", 0.8031, 0.0205, 0.8533], ["O", 0.2693, 0.752, 0.7046], ["O", 0.6712, 0.1531, 0.8026], ["O", 0.5181, 0.4972, 0.6647], ["O", 0.7941, 0.8075, 0.7136], ["Y", 0.9808, 0.3344, 0.6843], ["Y", 0.1252, 0.5645, 0.7986], ["O", 0.01, 0.9217, 0.7698], ["O", 0.4618, 0.9975, 0.7163], ["O", 0.2508, 0.9181, 0.8378], ["O", 0.1547, 0.0818, 0.8311], ["O", 0.9365, 0.2435, 0.9002], ["Y", 0.1662, 0.995, 0.9328], ["Ta", 0.8282, 0.9758, 0.6849], ["Ta", 0.9824, 0.1572, 0.9358], ["O", 0.1418, 0.3138, 0.9591], ["O", 0.0529, 0.5255, 0.7156], ["O", 0.8471, 0.1604, 0.9602], ["O", 0.5222, 0.6124, 0.9012], ["O", 0.9798, 0.4978, 0.9608], ["Y", 0.7425, 0.9789, 0.8086], ["O", 0.8838, 0.6251, 0.7056], ["O", 0.6268, 0.2835, 0.7366], ["O", 0.6885, 0.8265, 0.6605], ["Y", 0.5887, 0.4718, 0.8768], ["Y", 0.1843, 0.1748, 0.6873], ["Y", 0.43, 0.2856, 0.759], ["O", 0.879, 0.4464, 0.7916], ["O", 0.51, 0.0485, 0.9576], ["O", 0.4804, 0.7066, 0.7107], ["O", 0.8682, 0.2604, 0.7264]]}, "definitions": "The barrier for holes is the channel's valence edge less the insulator's, and that for electrons is the insulator's conduction edge less the channel's. By our own rule, the glass's valence edge passes over one filled level for every 20 anions, which in oxides usually puts it 0.2 to 0.7 eV under the highest, and with nitrogen can put it further. Its conduction edge passes over up to as many empty levels that are spread over fewer than ten atoms.", "run_times": ["r²SCAN and HSE06 on the channel's crystal (4 atoms): 11 s on 16 vCPUs (Intel Xeon).", "melt, quench and vibrations of the glass with PET-MAD, 6 runs (101 atoms): 1,270 to 1,423 s each on 4 vCPUs (AMD EPYC).", "r²SCAN relaxation of the glass in the DFT code, 6 runs (101 atoms): 115 to 1,038 s each on 16 vCPUs (AMD EPYC, Intel Xeon).", "levels of the glass in the DFT code, once with HSE06 and twice with dielectric-dependent PBE0, 6 runs (101 atoms): 307 to 433 s each on 16 vCPUs (Intel Xeon).", "melt and quench of the insulator on the channel with PET-MAD, 10 runs (278 atoms): 794 to 2,081 s each on 16 vCPUs (AMD EPYC, Intel Xeon).", "r²SCAN relaxation of the stack in the DFT code, 10 runs (368 atoms): 452 to 675 s each on 16 vCPUs (AMD EPYC, Intel Xeon)."]}